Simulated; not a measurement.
{"formula": "Na3ZnH5", "space_group": "I4/mcm", "property": "electric field gradients and quadrupole couplings", "method": {"name": "r²SCAN", "program": "dft", "known_error": "In our tests on 74 crystals, 83 quadrupole couplings of various elements lay typically 10% from the measured ones, and within 25% four times in five, though small ones can be far off."}, "notes": ["The gradients are for atoms at rest. Vzz is the tensor's principal value of largest size. A coupling is the size of eQVzz/h, for the isotope's tabulated quadrupole moment Q (Stone, IAEA, INDC(NDS)-0833, 2021). A site's number counts its element's sites in the structure's order.", "Our tests had no ²H.", "The remaining notes are on the crystal's structure and ground state.", "The gap in r²SCAN is typically 20 to 30% too narrow, by our tests."], "structure": {"cell": {"a": 6.613, "c": 10.088}, "sites": [["Na", "4a", 0, 0, 0.25], ["Na", "8h", 0.1811, 0.6811, 0], ["Zn", "4b", 0, 0.5, 0.25], ["H", "4c", 0, 0, 0], ["H", "16l", 0.1375, 0.6375, 0.3473]], "relaxed_in": "r²SCAN", "starting_structure": "a calculated one from the Alexandria database"}, "values": {"sites": {"Na1": {"Vzz_1e21_V_per_m2": -0.67, "asymmetry": 0.0, "Vzz_axis": "along c (towards a neighbouring H)", "isotope": "23Na", "quadrupole_coupling_size_MHz": 1.7, "highest_NQR_line_MHz": 0.848}, "Na2": {"Vzz_1e21_V_per_m2": -0.66, "asymmetry": 0.38, "Vzz_axis": "at right angles to c", "isotope": "23Na", "quadrupole_coupling_size_MHz": 1.65, "highest_NQR_line_MHz": 0.846}, "Zn": {"Vzz_1e21_V_per_m2": -1.35, "asymmetry": 0.0, "isotope": "67Zn", "quadrupole_coupling_size_MHz": 3.98, "highest_NQR_line_MHz": 1.2}, "H1": {"Vzz_1e21_V_per_m2": -0.035, "asymmetry": 0.0, "isotope": "2H", "quadrupole_coupling_size_MHz": 0.0024, "highest_NQR_line_MHz": 0.0018}, "H2": {"Vzz_1e21_V_per_m2": 0.86, "asymmetry": 0.01, "isotope": "2H", "quadrupole_coupling_size_MHz": 0.06, "highest_NQR_line_MHz": 0.045}}}, "ground_state": {"method": "r²SCAN", "program": "dft", "energy_above_hull_meV_per_atom": 8, "magnetic_order": "none"}, "run_times": {"this_property": ["r²SCAN single point with electric field gradients (18 atoms, 200 k-points): 4 s on 4 vCPUs (AMD EPYC)."]}}